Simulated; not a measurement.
{"formula": "CaMn2Bi2", "space_group": "P2_1/m", "property": "surface energy and band edges", "of": {"face": "(0 0 1)", "termination": "Bi, with Mn at 0.81 Å beneath it as cut"}, "method": {"name": "r²SCAN on a slab, with HSE06 for the band edges that are marked so", "program": "dft", "known_error": "Magnets with a gap are untested, and on ten faces of other crystals ionisation energies were on average 0.8 eV too low in r²SCAN and 0.4 eV off in HSE06, and up to 1.7 and 1.1 too low."}, "notes": ["The slab was started in the crystal's magnetic order, and no other was tried at the face.", "The band edges given are the crystal's own.", "The surface stress is rough: in our test on one face of a metal, it went from 0.8 to 1.9 N/m with the mesh and the thickness.", "The moments are sizes, for each element's outermost atoms, however deep those lie. Each is within a sphere whose radius is about 0.4 of its atom's shortest bond, so a change in that bond at the face changes the value by that alone.", "The cut breaks 6.0 Ca–Bi (3.25 Å) and 6.0 Mn–Bi (2.87 Å) bonds per nm², for the two new faces together.", "The slab's atoms weren't shaken in DFT, so any distortion that orders the orbitals at the face may have been missed. In our tests with a U on six faces whose ions have a choice of orbitals, shaking lowered two surface energies, by 12 and 23%.", "The slab is bare and stoichiometric. A learned potential (PET-OMat) chose its cut and starting positions, from which r²SCAN relaxed it, with its middle held. A reconstruction may have been missed.", "The remaining notes are on the crystal's structure and ground state.", "Without spin–orbit coupling, the gap in r²SCAN of a compound of Pb, Bi or Po can be far wider than the real one, as it is in PbTe and Bi₂Te₃.", "With spin–orbit coupling a gap in r²SCAN is usually too narrow, so it needn't be nearer the real one than the gap without.", "r²SCAN can choose the wrong magnetic order, or give one to a crystal that really has none."], "caution": "Some of these results are doubtful; see the notes after them.", "structure": {"cell": {"a": 7.609, "b": 4.389, "c": 7.949, "beta": 93.73}, "sites": [["Ca", "2e", 0.0162, 0.25, 0.2475], ["Mn", "2e", 0.4961, 0.25, 0.1825], ["Mn", "2e", 0.6205, 0.25, 0.579], ["Bi", "2e", 0.2603, 0.25, 0.6115], ["Bi", "2e", 0.7373, 0.25, 0.9193]], "relaxed_in": "r²SCAN", "starting_structure": "a calculated one from the Open Quantum Materials Database", "slab": {"atoms": 30, "thickness_A": 23.8, "surface_cell": {"a": 4.39, "b": 7.61, "gamma": 90.0}}}, "values": {"surface_energy_J_per_m2": 0.48, "ionisation_energy_eV": 4.32, "electron_affinity_eV": 4.15, "ionisation_energy_hse06_eV": 4.53, "electron_affinity_hse06_eV": 4.17, "work_function_eV": 4.05, "gap_at_face_eV": 0.0, "tensile_surface_stress_averaged_over_directions_N_per_m": 0.1, "outer_atoms_move_out_from_slab_middle_A": {"Bi": 0.02}, "moment_within_spheres_of_topmost_atoms_μB": {"Mn": 4.27}, "their_moment_within_spheres_in_the_crystal_μB": {"Mn": 4.36}}, "ground_state": {"method": "r²SCAN", "program": "dft", "energy_above_hull_meV_per_atom": 33, "magnetic_order": "antiferromagnetic"}, "notes_on_the_results": {"notes": ["The slab has next to no gap. That may be because its faces have states of their own, but also because its d or f electrons have filled other orbitals than in the crystal, so all its values are doubtful.", "In the slab's middle the Fermi level lies 0.1 eV above the crystal's gap. In a thick crystal, charge would pass between the face and the inside and bend the bands, so the ionisation energy and the affinity may be too high by about as much.", "HSE06 was run on a mesh that is coarse for a slab with no gap, so its band edges are less sure.", "The values leave out spin–orbit coupling, which takes the crystal's gap from 0.17 to 0.00 eV, and can move both band edges. If it inverts the bands, the real face may have states that cross the gap.", "The remaining notes are on the crystal's structure and ground state.", "The crystal lies 33 meV per atom above another structure of this formula, one from the Materials Project in space group P-3m1."]}, "run_times": {"this_property": ["The learned potential PET-OMat, first guess at the structure, which DFT may not use (10 atoms): 6 s on 4 vCPUs (AMD EPYC).", "The learned potential PET-OMat, screening and relaxations of candidate slabs, 3 runs (at most 96 atoms): from 28 s (1 face) to 3.0 min (14 faces) on 16 vCPUs, summing to 4.1 min.", "r²SCAN relaxation in a fixed cell, 8 runs (spin-polarised, cell with vacuum): from 48 s (20 atoms, 18 k-points, 6 steps) to 2.2 min (30 atoms, 36 k-points, 5 steps) on 16 vCPUs, summing to 10 min.", "r²SCAN single point, 12 runs (spin-polarised): from 16 s (10 atoms, 140 k-points) to 2.5 min (30 atoms, 104 k-points, cell with vacuum) on 16 vCPUs (AMD EPYC), summing to 13 min.", "r²SCAN single point with band energies, 2 runs (30 atoms, bands at 26 k-points, spin-polarised, cell with vacuum): 2.3 min (28 k-points) and 4.2 min (104 k-points) on 16 vCPUs (AMD EPYC).", "r²SCAN single point with band energies, 2 runs (10 atoms, bands at 1 k-point, spin-polarised): 21 s (45 k-points) and 30 s (80 k-points) on 4 vCPUs (AMD EPYC).", "HSE06 single point with band energies (10 atoms, 45 k-points, bands at 4 k-points, spin-polarised): 51 s on 16 vCPUs (AMD EPYC).", "HSE06 single point (10 atoms, 45 k-points, spin-polarised): 2.2 min on 16 vCPUs (AMD EPYC).", "HSE06 single point with band energies (10 atoms, 45 k-points, bands at 7 k-points, spin-polarised): 95 s on 16 vCPUs (AMD EPYC).", "HSE06 single point, 3 runs (20 atoms, spin-polarised, cell with vacuum): from 2.6 min (12 k-points) to 3.5 min (10 k-points) on 16 vCPUs (AMD EPYC), summing to 9.1 min.", "Together these used 13 vCPU-hours.", "These runs were for 3 cuts of its faces together."]}}